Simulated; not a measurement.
{"material": "amorphous In₂Si₂O₇ on monolayer WSe₂", "family": "amorphous insulators on monolayer channels", "design": {"channel": "WSe2", "host": "Si", "guest": "In", "share": 0.5, "nitrogen": 0}, "what": "one periodic stack of amorphous In₂Si₂O₇ and monolayer WSe₂, with two interfaces", "formula": "In26W12H8O95Se24Si26", "method": "A stack is periodic, with one perfect trigonal prismatic sheet of 12 formula units between the two faces of a film of the insulator. The film was melted and quenched alone by the learned potential PET-MAD, with every mass set to 25 u, and four hydrogens on each face, which extra anions balance (two H₂O in an oxide). Restraints kept it within 21 Å, the anions apart, and each hydrogen on an anion near its face. That potential, with D3's dispersion, laid the sheet on the film and set the stack's height. Then r²SCAN+rVV10 relaxed its atoms for up to about eight steps at Γ, and r²SCAN at one other k-point lined up the sheet and the film's middle by the potentials at their atoms. The insulator's edges are medians over 6 cells of the glass alone, which PET-MAD quenched and r²SCAN relaxed. They are from PBE0 with 1/ε∞ of exact exchange, in one snapshot of PET-MAD's zero-point and 300 K vibrations. The sheet is cut from the 2H crystal, as r²SCAN+rVV10 relaxes that. Its edges are the free sheet's in HSE06, each moved as spin–orbit coupling moves r²SCAN's. The code is our DFT code, but for the crystal, the spin–orbit shifts and the glass's ε∞, which are VASP's.", "check_against_measurements": {"summary": "This method failed its check, against 20 barriers for holes by photoemission on MoS₂ and WS₂ of one or more layers. A change of insulator was 1.31 eV off (root mean square), where 0.5 was allowed and predicting no change gives 1.28. The values were 1.0 eV off, and the worst, one each of TiO₂ and ZnO, 2.5 eV. Three changes of channel on silica were 0.95 eV off, against 0.57. Six conduction edges by internal photoemission were from 0.4 eV too low to 1.4 eV too high. These figures are from before hydrogen was tethered to the anions in the melt. The channel's gap, which the barrier for electrons subtracts, is unchecked, as are the density, the permittivity and the bonds.", "properties": {}}, "caveats": ["The barriers rest on the dipoles of the film's faces, which the potential and the assumed amount of hydrogen set, and the standard errors leave that out. The potential feels no long-range field, and nothing keeps a film unpolarised. So a stack's barriers are for the film's middle, between faces whose own can differ by 2 eV. An insulator that is grown on a sheet may meet it quite differently, and its screening of the sheet's gap isn't included.", "A stack has a gap if r²SCAN gives it over 0.3 eV at its one k-point. The others are averaged in, and the mean is unsound if they are the majority.", "By our own rule, a cell is partly crystallised if its cations' strongest Bragg peak is over half a perfect crystal's. Glassy ones have 0.15 to 0.4 of it, and some lie between.", "The hybrid's gaps of these glasses can miss those of real films by about 2 eV either way. Silica's is 9.9 eV against a measured 8.9 (Afanas'ev and Stesmans, 2000).", "The quick quench leaves defects in some films, such as molecules of water, or silicon with under four anions."], "against_photoemission": "This very pair wasn't compared. In the check's SiO₂ on multilayer WSe₂, the insulator's conduction edge over the channel's valence edge is 0.41 eV below one group's measured value. This design may miss by another amount.", "this_stack": {"electron_barrier_ev": 0.016, "hole_barrier_ev": 3.421, "r2scan_gap_at_one_k_point_ev": 1.588}, "mean_of_all_stacks": {"electron_barrier_ev": -0.42, "hole_barrier_ev": 3.853, "percent_with_a_gap": 93.75}, "partly_crystallised": false, "strongest_bragg_peak_of_the_cations": 0.165, "closest_pair_across_without_hydrogen": {"atoms": "Se–O", "angstrom": 3.02}, "hydrogens_on_no_anion": 0, "oxygens_with_two_or_more_hydrogens": 1, "silicons_with_under_four_anions": 0, "quench_ps": 15.0, "structure_from_learned_potential": {"lattice_angstrom": [[11.424, 0.0, 0.0], [-5.712, 9.894, 0.0], [0.0, 0.0, 27.271]], "sites_fractional": [["W", 0.1521, 0.6251, 0.0495], ["Se", 0.8182, 0.2906, 0.9873], ["Se", 0.8173, 0.2906, 0.1086], ["W", 0.3185, 0.959, 0.0499], ["Se", 0.9863, 0.6261, 0.9881], ["Se", 0.9833, 0.6234, 0.1096], ["W", 0.1522, 0.1259, 0.0502], ["Se", 0.8192, 0.792, 0.9885], ["Se", 0.8187, 0.7922, 0.1101], ["W", 0.3182, 0.4583, 0.0499], ["Se", 0.9869, 0.1256, 0.9885], ["Se", 0.9851, 0.1267, 0.1111], ["W", 0.4838, 0.7897, 0.0495], ["Se", 0.1528, 0.4593, 0.9883], ["Se", 0.1512, 0.4585, 0.1109], ["W", 0.4845, 0.2916, 0.0499], ["Se", 0.1527, 0.9597, 0.9888], ["Se", 0.1517, 0.9582, 0.111], ["W", 0.6518, 0.6249, 0.0494], ["Se", 0.3184, 0.2917, 0.9888], ["Se", 0.319, 0.2927, 0.1112], ["W", 0.8212, 0.959, 0.0497], ["Se", 0.4847, 0.6242, 0.9884], ["Se", 0.4856, 0.6251, 0.1106], ["W", 0.6512, 0.1247, 0.0487], ["Se", 0.3189, 0.7928, 0.9886], ["Se", 0.3185, 0.7917, 0.1107], ["W", 0.8179, 0.4575, 0.0484], ["Se", 0.4841, 0.1257, 0.9888], ["Se", 0.4863, 0.125, 0.1107], ["W", 0.9854, 0.7925, 0.0494], ["Se", 0.6505, 0.4575, 0.9881], ["Se", 0.6526, 0.4585, 0.1101], ["W", 0.9859, 0.2923, 0.049], ["Se", 0.6535, 0.9566, 0.9898], ["Se", 0.6512, 0.9569, 0.1094], ["O", 0.6322, 0.7636, 0.2916], ["Si", 0.3206, 0.6258, 0.526], ["O", 0.919, 0.5019, 0.4971], ["In", 0.9359, 0.8632, 0.6875], ["O", 0.3507, 0.0062, 0.2448], ["Si", 0.7982, 0.1408, 0.7957], ["Si", 0.2786, 0.7621, 0.6884], ["In", 0.6377, 0.2474, 0.4213], ["O", 0.2648, 0.7113, 0.5541], ["O", 0.6573, 0.7038, 0.8095], ["In", 0.0768, 0.1189, 0.2922], ["Si", 0.8863, 0.3599, 0.6105], ["O", 0.7764, 0.6547, 0.2136], ["O", 0.2907, 0.1889, 0.3022], ["O", 0.4642, 0.2119, 0.3873], ["O", 0.9477, 0.0698, 0.4471], ["O", 0.9744, 0.9351, 0.6063], ["Si", 0.4237, 0.2343, 0.8169], ["In", 0.3842, 0.3914, 0.2841], ["O", 0.9221, 0.2383, 0.3768], ["O", 0.1826, 0.8365, 0.462], ["O", 0.2529, 0.3683, 0.447], ["In", 0.5626, 0.778, 0.6862], ["In", 0.8063, 0.7591, 0.2846], ["Si", 0.0426, 0.8897, 0.5648], ["In", 0.6519, 0.0409, 0.5156], ["O", 0.7136, 0.3573, 0.703], ["O", 0.1365, 0.2053, 0.522], ["O", 0.7014, 0.0998, 0.2051], ["Si", 0.6262, 0.2927, 0.6541], ["O", 0.4517, 0.1345, 0.8521], ["In", 0.3061, 0.2516, 0.3953], ["O", 0.2903, 0.8072, 0.7464], ["O", 0.3742, 0.2836, 0.5671], ["Si", 0.5423, 0.9267, 0.4239], ["O", 0.174, 0.3033, 0.2516], ["In", 0.2237, 0.2053, 0.7261], ["O", 0.3415, 0.4133, 0.748], ["O", 0.6732, 0.548, 0.3665], ["Si", 0.395, 0.3452, 0.6245], ["Si", 0.2211, 0.5976, 0.3116], ["O", 0.874, 0.3741, 0.2125], ["O", 0.6743, 0.5371, 0.7534], ["O", 0.0756, 0.2675, 0.7203], ["O", 0.6508, 0.1176, 0.8104], ["Si", 0.5448, 0.6189, 0.5847], ["O", 0.0713, 0.7291, 0.2231], ["O", 0.6451, 0.7421, 0.6211], ["O", 0.9147, 0.2764, 0.6519], ["O", 0.7294, 0.3223, 0.6092], ["O", 0.4238, 0.8892, 0.8278], ["O", 0.012, 0.534, 0.8531], ["O", 0.9137, 0.2824, 0.8201], ["In", 0.9787, 0.6874, 0.467], ["Si", 0.9475, 0.4352, 0.8049], ["O", 0.5342, 0.2817, 0.7721], ["Si", 0.0129, 0.6689, 0.6315], ["O", 0.0256, 0.633, 0.3975], ["O", 0.0191, 0.3409, 0.4742], ["O", 0.0506, 0.4992, 0.7605], ["Si", 0.9566, 0.1145, 0.3917], ["O", 0.5329, 0.1306, 0.6564], ["O", 0.1065, 0.1611, 0.3691], ["O", 0.7686, 0.3726, 0.3608], ["Si", 0.9255, 0.186, 0.6961], ["O", 0.4913, 0.7822, 0.2178], ["O", 0.7489, 0.2373, 0.4828], ["O", 0.4302, 0.8094, 0.3899], ["O", 0.2534, 0.9594, 0.3499], ["O", 0.626, 0.9594, 0.6398], ["O", 0.5338, 0.3585, 0.6446], ["In", 0.4364, 0.1299, 0.3155], ["O", 0.9524, 0.8332, 0.5155], ["O", 0.0782, 0.7773, 0.585], ["O", 0.62, 0.5573, 0.5527], ["O", 0.3697, 0.8799, 0.6501], ["O", 0.9789, 0.5204, 0.6136], ["Si", 0.2581, 0.1729, 0.5289], ["O", 0.23, 0.461, 0.5346], ["O", 0.3838, 0.4371, 0.3585], ["O", 0.2738, 0.1382, 0.7925], ["O", 0.8964, 0.0404, 0.6745], ["O", 0.8227, 0.0209, 0.8156], ["O", 0.3546, 0.6371, 0.7952], ["In", 0.9866, 0.4454, 0.3747], ["O", 0.1257, 0.7068, 0.6738], ["Si", 0.4995, 0.6786, 0.2564], ["O", 0.004, 0.9114, 0.2795], ["O", 0.8936, 0.6832, 0.655], ["O", 0.5791, 0.3569, 0.2959], ["O", 0.3314, 0.6519, 0.6871], ["O", 0.8062, 0.7075, 0.4411], ["In", 0.4953, 0.9547, 0.2365], ["Si", 0.4066, 0.7957, 0.7806], ["In", 0.8834, 0.5493, 0.228], ["O", 0.4973, 0.0087, 0.5678], ["Si", 0.6719, 0.5674, 0.4249], ["Si", 0.1551, 0.342, 0.4938], ["O", 0.2652, 0.2431, 0.6534], ["O", 0.8498, 0.9913, 0.356], ["O", 0.8925, 0.1359, 0.2686], ["In", 0.3136, 0.8869, 0.5199], ["In", 0.0141, 0.3328, 0.2418], ["Si", 0.5097, 0.9972, 0.6279], ["O", 0.1992, 0.0159, 0.5473], ["In", 0.2342, 0.7954, 0.3907], ["O", 0.5436, 0.8601, 0.7494], ["O", 0.7835, 0.9824, 0.5378], ["O", 0.5028, 0.5472, 0.235], ["O", 0.0664, 0.4852, 0.2944], ["O", 0.8021, 0.4241, 0.7933], ["O", 0.3518, 0.6008, 0.2867], ["O", 0.1405, 0.8478, 0.8505], ["Si", 0.6834, 0.3999, 0.756], ["O", 0.8322, 0.5808, 0.299], ["Si", 0.9009, 0.3564, 0.5028], ["In", 0.4713, 0.5311, 0.8036], ["O", 0.3271, 0.655, 0.4683], ["O", 0.3573, 0.2147, 0.4809], ["O", 0.9078, 0.3062, 0.5581], ["In", 0.7979, 0.9533, 0.6091], ["O", 0.9124, 0.7767, 0.768], ["In", 0.126, 0.9129, 0.7853], ["O", 0.4722, 0.6745, 0.548], ["In", 0.3721, 0.5687, 0.4104], ["O", 0.2078, 0.5535, 0.3695], ["In", 0.8192, 0.8853, 0.4763], ["O", 0.6419, 0.8915, 0.455], ["Si", 0.7498, 0.7011, 0.7649], ["In", 0.1707, 0.8748, 0.2817], ["In", 0.7516, 0.09, 0.329], ["O", 0.4276, 0.5005, 0.6193], ["O", 0.5681, 0.0265, 0.9013], ["O", 0.6337, 0.0698, 0.3943], ["O", 0.5381, 0.5652, 0.4465], ["O", 0.8113, 0.1591, 0.7366], ["O", 0.4804, 0.9825, 0.4687], ["O", 0.6613, 0.4335, 0.4531], ["Si", 0.7067, 0.4549, 0.3297], ["In", 0.2113, 0.4859, 0.7385], ["O", 0.4413, 0.3668, 0.8447], ["Si", 0.5221, 0.0429, 0.8462], ["O", 0.2367, 0.7439, 0.3083], ["O", 0.7303, 0.7727, 0.7153], ["O", 0.5844, 0.0748, 0.2968], ["O", 0.1192, 0.9915, 0.719], ["In", 0.509, 0.4137, 0.5031], ["H", 0.6772, 0.5971, 0.2139], ["H", 0.7317, 0.1971, 0.2079], ["H", 0.0737, 0.7782, 0.194], ["H", 0.7709, 0.0942, 0.2262], ["H", 0.5785, 0.9482, 0.9035], ["H", 0.9565, 0.5038, 0.882], ["H", 0.7534, 0.9284, 0.8091], ["H", 0.0989, 0.7503, 0.8493]]}, "structure_after_r2scan": {"lattice_angstrom": [[11.424, 0.0, 0.0], [-5.712, 9.894, 0.0], [0.0, 0.0, 27.271]], "sites_fractional": [["W", 0.1028, 0.5824, 0.0529], ["Se", 0.7693, 0.2494, 0.99], ["Se", 0.7661, 0.2482, 0.1115], ["W", 0.2689, 0.9153, 0.0524], ["Se", 0.9364, 0.5832, 0.9913], ["Se", 0.933, 0.5807, 0.1128], ["W", 0.1023, 0.0828, 0.0528], ["Se", 0.769, 0.7491, 0.9907], ["Se", 0.7676, 0.7505, 0.113], ["W", 0.2693, 0.4152, 0.0527], ["Se", 0.9365, 0.083, 0.9909], ["Se", 0.9347, 0.0827, 0.1137], ["W", 0.4336, 0.7466, 0.0519], ["Se", 0.1028, 0.4162, 0.9914], ["Se", 0.102, 0.4144, 0.114], ["W", 0.4349, 0.2483, 0.0523], ["Se", 0.1021, 0.9161, 0.9913], ["Se", 0.1022, 0.9157, 0.1139], ["W", 0.6018, 0.5826, 0.0521], ["Se", 0.2684, 0.2484, 0.9912], ["Se", 0.2696, 0.2489, 0.1141], ["W", 0.7693, 0.916, 0.0519], ["Se", 0.4345, 0.5807, 0.9907], ["Se", 0.4357, 0.5824, 0.1138], ["W", 0.6011, 0.0819, 0.0508], ["Se", 0.2676, 0.7484, 0.9909], ["Se", 0.27, 0.7493, 0.1139], ["W", 0.7672, 0.4149, 0.0514], ["Se", 0.4335, 0.0816, 0.9904], ["Se", 0.4368, 0.0818, 0.1134], ["W", 0.9347, 0.7497, 0.0525], ["Se", 0.6005, 0.4151, 0.9905], ["Se", 0.6019, 0.4157, 0.1134], ["W", 0.9351, 0.2491, 0.0521], ["Se", 0.6013, 0.913, 0.991], ["Se", 0.6002, 0.9147, 0.112], ["O", 0.649, 0.771, 0.2909], ["Si", 0.3207, 0.6466, 0.5276], ["O", 0.9258, 0.5092, 0.4921], ["In", 0.9497, 0.8787, 0.6872], ["O", 0.363, 0.008, 0.2453], ["Si", 0.8066, 0.1563, 0.7922], ["Si", 0.2889, 0.7757, 0.6889], ["In", 0.6502, 0.257, 0.4228], ["O", 0.2691, 0.7384, 0.5531], ["O", 0.6699, 0.7216, 0.8079], ["In", 0.0867, 0.1184, 0.295], ["Si", 0.9063, 0.3729, 0.6093], ["O", 0.7839, 0.6503, 0.2139], ["O", 0.3023, 0.1915, 0.3073], ["O", 0.4764, 0.2048, 0.3871], ["O", 0.956, 0.0755, 0.4506], ["O", 0.9805, 0.9452, 0.6058], ["Si", 0.4356, 0.2492, 0.8153], ["In", 0.3924, 0.3952, 0.2888], ["O", 0.9325, 0.2428, 0.3782], ["O", 0.1933, 0.8527, 0.4599], ["O", 0.2981, 0.4076, 0.4621], ["In", 0.5687, 0.7856, 0.685], ["In", 0.8175, 0.7534, 0.2843], ["Si", 0.0474, 0.8977, 0.5648], ["In", 0.6618, 0.0487, 0.5163], ["O", 0.7238, 0.3747, 0.7005], ["O", 0.1452, 0.2246, 0.5252], ["O", 0.7157, 0.0892, 0.2052], ["Si", 0.6409, 0.3056, 0.6511], ["O", 0.4636, 0.1485, 0.8496], ["In", 0.3152, 0.2375, 0.3939], ["O", 0.3027, 0.8212, 0.7471], ["O", 0.3849, 0.2945, 0.5611], ["Si", 0.5548, 0.9379, 0.424], ["O", 0.1875, 0.3048, 0.255], ["In", 0.2452, 0.221, 0.7233], ["O", 0.3607, 0.4317, 0.7448], ["O", 0.691, 0.5617, 0.3623], ["Si", 0.4115, 0.3562, 0.619], ["Si", 0.2331, 0.5993, 0.3128], ["O", 0.8865, 0.3692, 0.2117], ["O", 0.6865, 0.5539, 0.7522], ["O", 0.0941, 0.2791, 0.7199], ["O", 0.6578, 0.1337, 0.8035], ["Si", 0.5475, 0.6325, 0.5812], ["O", 0.079, 0.7287, 0.2229], ["O", 0.6501, 0.7509, 0.6189], ["O", 0.9416, 0.2921, 0.6494], ["O", 0.7465, 0.3227, 0.6085], ["O", 0.4437, 0.9044, 0.8287], ["O", 0.024, 0.5493, 0.8502], ["O", 0.9204, 0.295, 0.8186], ["In", 0.9921, 0.6998, 0.4652], ["Si", 0.9571, 0.4483, 0.8029], ["O", 0.5439, 0.2984, 0.7696], ["Si", 0.0214, 0.681, 0.633], ["O", 0.0392, 0.6409, 0.3968], ["O", 0.0408, 0.3595, 0.4719], ["O", 0.0606, 0.5081, 0.7582], ["Si", 0.9649, 0.1188, 0.3948], ["O", 0.5417, 0.1446, 0.6564], ["O", 0.1152, 0.1641, 0.3727], ["O", 0.7822, 0.3814, 0.3634], ["Si", 0.9451, 0.2009, 0.6948], ["O", 0.493, 0.7761, 0.2196], ["O", 0.7656, 0.2453, 0.4822], ["O", 0.443, 0.8165, 0.3909], ["O", 0.2639, 0.9611, 0.3491], ["O", 0.6355, 0.9724, 0.64], ["O", 0.5562, 0.3758, 0.635], ["In", 0.45, 0.1301, 0.3147], ["O", 0.9586, 0.8387, 0.5153], ["O", 0.0835, 0.7881, 0.5864], ["O", 0.6151, 0.5746, 0.5438], ["O", 0.3797, 0.8936, 0.6506], ["O", 0.9896, 0.5336, 0.6145], ["Si", 0.2606, 0.181, 0.5263], ["O", 0.2252, 0.4846, 0.5414], ["O", 0.3875, 0.4316, 0.3646], ["O", 0.2856, 0.1534, 0.7909], ["O", 0.9105, 0.0528, 0.6744], ["O", 0.826, 0.0343, 0.8134], ["O", 0.3663, 0.65, 0.795], ["In", 0.9985, 0.4501, 0.3764], ["O", 0.1357, 0.7221, 0.675], ["Si", 0.5116, 0.6798, 0.2585], ["O", 0.0139, 0.9109, 0.2815], ["O", 0.9016, 0.6944, 0.6566], ["O", 0.5909, 0.3574, 0.2974], ["O", 0.3396, 0.6638, 0.6864], ["O", 0.8243, 0.7175, 0.4377], ["In", 0.5065, 0.9544, 0.2356], ["Si", 0.42, 0.8097, 0.7812], ["In", 0.8926, 0.5453, 0.2241], ["O", 0.5083, 0.0239, 0.5678], ["Si", 0.685, 0.5828, 0.4209], ["Si", 0.172, 0.3671, 0.5], ["O", 0.2886, 0.2516, 0.6506], ["O", 0.8579, 0.9935, 0.3602], ["O", 0.908, 0.1368, 0.2712], ["In", 0.3248, 0.914, 0.5182], ["In", 0.0275, 0.3331, 0.2427], ["Si", 0.5193, 0.0109, 0.6281], ["O", 0.2031, 0.0255, 0.5466], ["In", 0.2462, 0.8008, 0.391], ["O", 0.5538, 0.8708, 0.748], ["O", 0.7921, 0.9888, 0.5383], ["O", 0.5136, 0.5463, 0.2387], ["O", 0.0797, 0.4853, 0.2958], ["O", 0.813, 0.439, 0.7907], ["O", 0.3678, 0.6013, 0.2918], ["O", 0.1563, 0.8561, 0.8462], ["Si", 0.694, 0.4158, 0.7538], ["O", 0.8489, 0.5772, 0.297], ["Si", 0.9169, 0.3683, 0.5005], ["In", 0.4856, 0.5463, 0.8024], ["O", 0.3252, 0.6653, 0.4691], ["O", 0.3447, 0.2073, 0.4752], ["O", 0.9315, 0.3262, 0.5561], ["In", 0.805, 0.9627, 0.61], ["O", 0.9249, 0.7972, 0.7664], ["In", 0.1443, 0.928, 0.7824], ["O", 0.4717, 0.6955, 0.5496], ["In", 0.3852, 0.5852, 0.4116], ["O", 0.2188, 0.559, 0.3712], ["In", 0.8232, 0.887, 0.4763], ["O", 0.6504, 0.9008, 0.4566], ["Si", 0.7618, 0.7183, 0.7632], ["In", 0.1806, 0.8735, 0.281], ["In", 0.7632, 0.0904, 0.3293], ["O", 0.435, 0.5084, 0.6153], ["O", 0.6027, 0.0656, 0.8981], ["O", 0.6472, 0.0783, 0.3939], ["O", 0.5646, 0.6066, 0.4399], ["O", 0.8289, 0.1793, 0.7335], ["O", 0.4938, 0.9976, 0.468], ["O", 0.6504, 0.4406, 0.4494], ["Si", 0.7217, 0.459, 0.329], ["In", 0.2251, 0.4986, 0.7387], ["O", 0.4531, 0.3816, 0.8431], ["Si", 0.5398, 0.062, 0.8441], ["O", 0.2513, 0.7463, 0.3077], ["O", 0.74, 0.7861, 0.713], ["O", 0.5971, 0.0744, 0.2959], ["O", 0.1385, 0.0056, 0.7159], ["In", 0.4907, 0.434, 0.4937], ["H", 0.6844, 0.594, 0.2139], ["H", 0.7484, 0.1875, 0.2065], ["H", 0.0844, 0.7795, 0.1937], ["H", 0.7831, 0.0834, 0.2272], ["H", 0.6395, 0.0065, 0.9015], ["H", 0.9715, 0.5229, 0.8799], ["H", 0.7569, 0.942, 0.8062], ["H", 0.1118, 0.758, 0.8447]]}, "definitions": "The barrier for holes is the channel's valence edge less the insulator's, and that for electrons is the insulator's conduction edge less the channel's. By our own rule, the glass's valence edge passes over one filled level for every 20 anions, which in oxides usually puts it 0.2 to 0.7 eV under the highest, and with nitrogen can put it further. Its conduction edge passes over up to as many empty levels that are spread over fewer than ten atoms.", "run_times": ["r²SCAN and HSE06 on the channel in our DFT code, 2 runs (3 to 12 atoms): 24 to 45 s each on 16 vCPUs (AMD EPYC, Intel Xeon).", "melt, quench and vibrations of the glass with PET-MAD, 6 runs (121 atoms): 1,505 to 3,036 s each on 4 vCPUs (AMD EPYC, Intel Xeon).", "r²SCAN relaxation of the glass in our DFT code, 6 runs (121 atoms): 483 to 802 s each on 16 vCPUs (AMD EPYC, Intel Xeon).", "levels of the glass in our DFT code, once with HSE06 and twice with dielectric-dependent PBE0, 6 runs (121 atoms): 249 to 633 s each on 16 vCPUs (AMD EPYC, Intel Xeon).", "melt and quench of the film with PET-MAD, 16 runs (155 atoms): 1,065 to 4,003 s each on 4 vCPUs (AMD EPYC, Intel Xeon).", "relaxation of the sheet on the film with PET-MAD and D3, 16 runs (191 atoms): 547 to 1,160 s each on 4 vCPUs (AMD EPYC).", "r²SCAN+rVV10 relaxation of the stack in our DFT code, 16 runs (191 atoms): 89 to 227 s each on 16 vCPUs (AMD EPYC)."]}